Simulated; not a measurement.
{"formula": "Sc2Pd2Si", "space_group": "C2/c", "property": "optical response and colour of a metal", "method": {"name": "r²SCAN", "program": "dft", "known_error": "In our tests on 21 metals, its reflectance near 633 nm missed the measured one by 4 percentage points in the median, but by 19 to 28 in copper, TiN and AuAl₂, and in an earlier test by 38 in VN."}, "notes": ["The spectrum is that of independent particles, without local fields or spin–orbit coupling. The free electrons' damping isn't calculated, but taken as 0.1 eV. The transitions between bands are smeared by 0.1 eV, and their lifetimes, which would smooth peaks and dips, are left out.", "A reflectance is a flat surface's at normal incidence, and the colour is that of its mirror reflection in daylight. They and ε are means over polarisations. The film is free-standing and has that mean ε, and the sunlight is AM1.5G. The sphere is far smaller than the wavelength, and a value for a range is a mean over photon energy. The dip is the lowest clear local minimum from 390 to 750 nm, and its place is only rough.", "The lowest plasmon is taken as the first energy at which ε₁ rises through zero with an ε₂ under 2, or under 5 if that zero is sharp. The strongest peak of energy loss can lie far higher. Over 8 eV ε₁ often grazes zero, so the plasmon can be many eV wide, and another zero could have counted. Its energy hasn't been tested against measurement."], "structure": {"cell": {"a": 9.169, "b": 5.767, "c": 6.924, "beta": 109.16}, "sites": [["Sc", "8f", 0.1609, 0.1066, 0.1557], ["Pd", "8f", 0.1149, 0.3749, 0.4667], ["Si", "4e", 0, 0.7181, 0.25]], "relaxed_in": "r²SCAN", "starting_structure": "a calculated one from the Alexandria database"}, "values": {"unscreened_plasma_energy_of_free_electrons_eV": 2.44, "least_unscreened_plasma_energy_over_polarisations_eV": 2.09, "polarisation_of_plasmon_and_onset": "in the direction in which the crystal conducts best", "lowest_plasmon_eV": 14.3, "interband_onset_eV": null, "reflectance_percent": {"450 nm": 42, "550 nm": 49, "633 nm": 56, "650 nm": 57}, "permittivity_at_633_nm": {"ε1": -3.7, "ε2": 17}, "dip_in_reflectance": {"wavelength_nm": 420, "reflectance_percent": 39}, "interband_ε2": {"0.5 eV": 59, "0.75 eV": 45, "1 eV": 39, "1.25 eV": 34, "1.5 eV": 26, "2 eV": 16, "3 eV": 10, "5 eV": 9.1}, "plasmonic_quality_−ε1/ε2_at_633_nm": 0.22, "colour_CIELAB": {"L*": 76, "a*": 2, "b*": 8, "C*": 9}, "sunlight_absorbed_by_an_opaque_piece_percent": 44, "daylight_through_a_10_nm_film_percent": 31, "width_of_hyperbolic_range_eV": 0.0, "absorption_of_a_small_sphere_in_water_um2_per_um3": {"400 to 700 nm": 19, "700 to 1350 nm": 4.9}, "mean_interband_ε2_from_800_to_2500_nm": 39}, "ground_state": {"method": "r²SCAN", "program": "dft", "energy_above_hull_meV_per_atom": 51, "magnetic_order": "none"}, "notes_on_the_results": {"notes": ["The free electrons' plasma energy is 2.44 eV (2.8 at 35° from a, 2.3 along b and 2.1 at 54° from c). The plasmon is given for light polarised in the direction in which the crystal conducts best. That polarisation's ε₁ first rises through zero at 0.57 eV, but with an ε₂ of 48 that is too damped to count as a plasmon. The lowest zero that is sharp, or has little loss, is the plasmon at 14.30 eV.", "For light polarised in the direction in which the crystal conducts best, the ε₂ of the transitions between bands is already over 1 at 0.3 eV, the lowest energy that is looked at, so no onset is given. A clear window, in which it stays under 1 just above the plasmon, is looked for only where the plasmon lies under 5 eV.", "At 633 nm, depending on the polarisation, the reflectance runs from 54 to 57%, a contrast of 2 points by the unrounded values.", "The absorption of a small sphere of it in water has no strong, clear peak between 0.5 and 5 eV, but rises to 54 μm² per μm³ by 5 eV. The sphere's plasmon needs ε₁ near −3.5 and a small ε₂.", "From 0.84 eV to 1.60 eV, ε₁ is negative for one polarisation and positive for another, and that is the widest of several such stretches. But to count as hyperbolic it has to be larger in size than ε₂ in both, and no such range is 0.05 eV wide. Within that stretch it comes nearest at 1.30 eV, where ε is −6.9 + 33i at 13° from c and 8.1 + 36i at 33° from a."]}, "run_times": {"this_property": ["r²SCAN single point with independent-particle optics (10 atoms, 384 k-points, 156 bands, k·p interpolation between the k-points): 71 s on 16 vCPUs (AMD EPYC)."]}}